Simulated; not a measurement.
{"formula": "Ac2Sn2O7", "space_group": "Fd-3m", "property": "elastic stiffness", "method": {"name": "r²SCAN, from the stresses under strains of about 1% with the atoms relaxed, at 0 K", "program": "dft", "known_error": "In our tests of r²SCAN on semiconductors and insulators without moments, the bulk modulus was typically 6% from the measured one (167 crystals), and the shear modulus 4%, mostly too high (57)."}, "notes": ["The constants are the independent ones, in Voigt's notation.", "The first three moduli are a polycrystal's, as Hill's means of Reuss's and Voigt's bounds, and they give the sound speeds and the Debye temperature. The hydrostatic bulk modulus is a single crystal's, in the limit of zero pressure. The minimum conductivity is Cahill's estimate of what vibrations alone would carry in the same solid fully disordered, at high temperature, and isn't the crystal's.", "An elastically stable crystal can still have unstable vibrations.", "The values leave out spin–orbit coupling.", "The remaining notes are on the crystal's structure and ground state.", "The gap in r²SCAN is typically 20 to 30% too narrow, by our tests.", "With spin–orbit coupling a gap in r²SCAN is usually too narrow, so it needn't be nearer the real one than the gap without."], "structure": {"origin_choice": 2, "cell": {"a": 10.928}, "sites": [["Ac", "16c", 0, 0, 0], ["Sn", "16d", 0.5, 0.5, 0.5], ["O", "8a", 0.125, 0.125, 0.125], ["O", "48f", 0.4239, 0.125, 0.125]], "relaxed_in": "r²SCAN", "starting_structure": "a calculated one from the Alexandria database"}, "values": {"bulk_modulus_GPa": 163, "shear_modulus_GPa": 76.7, "young_modulus_GPa": 199, "poisson_ratio": 0.3, "elastically_stable": true, "elastic_constants_GPa": {"C11": 250, "C12": 120, "C44": 85.7}, "density_g_per_cm3": 8.18, "hydrostatic_bulk_modulus_GPa": 163, "bulk_modulus_bounds_GPa": [163, 163], "shear_modulus_bounds_GPa": [76.0, 77.4], "universal_anisotropy_index": 0.09, "bulk_over_shear_modulus": 2.12, "young_moduli_along_x_y_z_GPa": [172, 172, 172], "linear_compressibilities_along_x_y_z_per_TPa": [2.04, 2.04, 2.04], "longitudinal_sound_speed_km_per_s": 5.7, "transverse_sound_speed_km_per_s": 3.06, "mean_sound_speed_km_per_s": 3.42, "debye_temperature_K": 414, "minimum_lattice_thermal_conductivity_W_per_m_K": 1.1}, "ground_state": {"method": "r²SCAN", "program": "dft", "energy_above_hull_meV_per_atom": 0, "magnetic_order": "none"}, "run_times": {"this_property": ["r²SCAN relaxation in a fixed cell for the elastic constants, 2 runs (22 atoms, 4×4×4 k-mesh, 5 steps): 63 to 93 s each on 16 vCPUs (Intel Xeon).", "r²SCAN relaxation in a fixed cell for the elastic constants (22 atoms, 4×4×4 k-mesh, 1 step): 39 s on 4 vCPUs (Intel Xeon).", "Together these used 44 vCPU-minutes."]}}